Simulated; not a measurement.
{"formula": "Mg2Co3Ge", "space_group": "P6_3/mmc", "property": "orbital make-up of the electronic states", "method": {"name": "r²SCAN, with Löwdin's projections of the states", "program": "our DFT code", "known_error": "In our tests on 61 crystals, our DFT code and VASP agreed within 0.05 eV on a centre and 1 point on a share nine times in ten, but another choice of orbitals often changes a share by 10 to 60% of itself, and typically moves a centre by 0.1 eV, or by 0.3 for an early metal's d and 0.7 for a metal's p."}, "notes": ["Our DFT code projects the states on free atoms' orbitals, made orthogonal by Löwdin's method, and our own script averages over energy, so counts and shares are approximate.", "A shell's centre is the mean energy of the middle 80% of its filled states, over all its element's atoms, and its marks are the means around their 10% and 90% points. Its count includes its share of the bonds, so a formally empty shell has one too.", "Energies are from the Fermi level, and states are counted down to −12 eV, or −17 for Ge 4s and Ge 4p. A shell may have gaps between its marks, so its centre is a mean and needn't be a level. Weight in a distant band can pull a mark far out, and the centre too.", "Densities of states are of both spins, and are converged to about 5%, except beside narrow peaks and in dips. Those at the Fermi level are averaged over about 0.1 eV, so beside a steep edge they take in its tail.", "The rest of the states lies in shells that aren't named, such as most elements' outer s, or in no orbital, as between the atoms. Most metals' empty p shells aren't projected on, so their neighbours' counts and shares take in part of that weight.", "The remaining notes are on the crystal's structure and ground state.", "r²SCAN puts the magnetic metals Cr, Fe and Co too low in energy beside many of their compounds, so one that has been made can seem unstable, most of all where that element is among its competing phases.", "r²SCAN can give a metal moments that are too large, or that the real one lacks, and can choose the wrong order."], "values": {"filled_shells": {"Co 3d": {"electrons_per_atom": 7.9, "centre_eV": -2.59, "lower_mark_eV": -4.3, "upper_mark_eV": -0.9}, "Ge 4s": {"electrons_per_atom": 1.6, "centre_eV": -9.5, "lower_mark_eV": -10.9, "upper_mark_eV": -3.5}, "Ge 4p": {"electrons_per_atom": 3.7, "centre_eV": -4.03, "lower_mark_eV": -6.4, "upper_mark_eV": -0.9}}, "states_at_the_fermi_level_per_eV_per_atom": 0.66, "mean_states_per_eV_per_atom_in_ranges_from_the_fermi_level": {"−1.5 to 0 eV": 0.71, "−0.3 to 0 eV": 0.3, "0 to 0.3 eV": 0.64, "0 to 1.5 eV": 0.66}, "shares_at_the_fermi_level_percent": {"Co 3d": 81, "Ge 4p": 9, "the rest": 9}, "states_at_the_fermi_level_per_eV_per_atom_of_its_element": {"Co 3d": 1.08, "Ge 4s": 0.014, "Ge 4p": 0.37}}, "structure": {"cell": {"a": 4.912, "c": 7.908}, "sites": [["Mg", "4f", "1/3", "2/3", 0.0659], ["Co", "6h", 0.8268, 0.6536, 0.25], ["Ge", "2a", 0, 0, 0]], "relaxed_in": "r²SCAN", "starting_structure": "a calculated one from the Alexandria database"}, "ground_state": {"method": "r²SCAN", "program": "our DFT code", "energy_above_hull_meV_per_atom": 40, "magnetic_order": "antiferromagnetic"}, "notes_on_the_results": {"notes": ["Within 1.5 eV of the Fermi level the density of states, per eV and atom and averaged over about 0.1 eV, is highest (1.22) at −0.75 eV. Within 1.5 eV of the Fermi level it is lowest (0.24) at −0.20 eV."]}, "run_times": {"this_property": ["Our DFT code, r²SCAN single point with density of states (12 atoms, 320 k-points, 2,304-point k-mesh for the density of states, spin-polarised): 67 s on 16 vCPUs (AMD EPYC)."]}}